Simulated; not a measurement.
{"formula": "Ca2Ni3AlSi4", "space_group": "P-4m2", "property": "plasma frequency and Fermi velocity", "method": {"name": "r²SCAN", "program": "The DFT code and BoltzTraP2 26.3.1", "known_error": "In our tests on 28 metals, its plasma frequencies missed the measured ones by 13% in the median and were mostly too high, most of all in the magnets Fe and FeSn, at 1.7 and 2.6 times the measured."}, "notes": ["BoltzTraP2 interpolated the bands from 315 irreducible k-points. The sums over the Fermi surface are at 300 K, without spin–orbit coupling. The plasma frequency is Drude's, unscreened. All electrons are taken to have one mean free path λ, which isn't calculated. Correlations that make electrons heavier are left out."], "values": {"plasma_frequency_eV": 4.93, "rms_fermi_velocity_1e5_m_per_s": 6.08, "resistivity_times_mean_free_path_1e-16_ohm_m2": 12.6, "lowest_plasma_frequency_eV": 3.67, "highest_plasma_frequency_eV": 5.46, "resistivity_times_mean_free_path_along_best_axis_1e-16_ohm_m2": 10.5, "resistivity_times_mean_free_path_along_worst_axis_1e-16_ohm_m2": 21.0}, "structure": {"cell": {"a": 3.949, "c": 9.992}, "sites": [["Ca", "2g", 0, 0.5, 0.2593], ["Ni", "1a", 0, 0, 0], ["Ni", "2g", 0, 0.5, 0.6203], ["Al", "1b", 0.5, 0.5, 0], ["Si", "1c", 0.5, 0.5, 0.5], ["Si", "1d", 0, 0, 0.5], ["Si", "2g", 0, 0.5, 0.852]], "relaxed_in": "r²SCAN", "starting_structure": "a calculated one from the Alexandria database"}, "ground_state": {"method": "r²SCAN", "program": "dft", "energy_above_hull_meV_per_atom": 26, "magnetic_order": "none"}, "notes_on_the_results": {"notes": ["The plasma frequency is 5.46 eV in the ab plane and 3.67 along c, with a root mean square of 4.93. On their own k-mesh, these sums have 0.39 states per eV and atom at the Fermi level.", "The resistivity times λ is 10.5 × 10⁻¹⁶ Ω m² in the ab plane and 21.0 along c, with a harmonic mean of 12.6."]}, "run_times": {"this_property": ["r²SCAN single point with band energies (10 atoms, 294 k-points, bands at 60 k-points): 19 s on 4 vCPUs (AMD EPYC).", "r²SCAN single point with band energies, 4 runs (10 atoms, 294 k-points): from 13 s (bands at 140 k-points) to 41 s (bands at 320 k-points) on 16 vCPUs, summing to 87 s.", "BoltzTraP2, band interpolation and Boltzmann transport, 3 runs (10 atoms, 6 bands): from 5 s (60 irreducible k-points) to 7 s (315 irreducible k-points) on 4 vCPUs (Intel Xeon), summing to 17 s.", "Together these used 26 vCPU-minutes."]}}